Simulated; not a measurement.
{"material": "amorphous As₆Se₈₇Te₇", "nominal_atomic_percent": {"As": 6.0, "Se": 87.0, "Te": 7.0}, "how_its_cells_were_made": "A learned potential (a NEP) cooled 6 melts of about 100 atoms (starting temperature 1200 K) at 0.7 K/ps, under 0.3 GPa, and another, PET-MAD, annealed them. VASP, in r²SCAN+rVV10 without spin, then relaxed each glass's atoms and volume at 0 K. The melts were cooled under a load, which was chosen to bring six trial glasses near their measured densities. So fast a quench leaves more disorder than a real glass has, and the composition may really crystallise or unmix.", "cells": 6, "density": {"method": "The volume that VASP's r²SCAN+rVV10 gave after the learned potential's quench.", "known_error": "It was about 4% under the measured density in 32 chalcogenide glasses and films.", "g_per_cm3": 4.32}, "thermal_conductivity": {"method": "Calculated by the harmonic theory of Allen and Feldman, in r²SCAN+rVV10 without spin, by our plane-wave PAW DFT code. That relaxed each cell's atoms again at its volume, to 0.003 eV/Å, and found its force constants by perturbation theory, at 300 eV and Γ. They were interpolated to 4×4×4 wavevectors, with the long-ranged forces of the Born charges. Those forces are left out in cell 2, where the filled and empty levels at that k-point, which may be a defect's, lie within 0.5 eV, and the levels there are smeared by 0.05 eV. A mode's diffusivity sums its couplings to the others by the heat flux, and we gave that sum's delta function a Gaussian's standard deviation of 0.33 to 0.34 meV, which is four spacings of the lower half of the modes. The modes have Bose–Einstein statistics, and the structure is frozen at every temperature. Anharmonicity, the long free paths of sound waves, any electrons' heat and a film's interfaces are left out.", "known_error": "It usually reads low, and it failed its check on changes. For about 35 chalcogenide glasses and films at room temperature, it gave a median of about 0.75 of the measured value, and 0.6 to 1.15 for eight in ten. Most bulk selenides read about 0.7, as did Ge₂Sb₂Te₅, the best-measured film, while one laboratory's films and two Te-rich glasses mostly read high. It followed the changes among bulk Ge–Ga–Se glasses, but among like tellurides it did worse than assuming none. Other temperatures are unchecked, and many such glasses soften or crystallise below 600 K.", "numerical_tests": "In tests on about ten chalcogenide cells, another k-point moved the value at 300 K by up to 4%, and the recommended 500 eV by about 1% at most. Leaving out the Born charges' forces lowered it by 2 to 6%. VASP's force constants, with our own sum, gave 7% more in one cell. Twice the atoms moved GeSe₂'s by −1 ± 3%.", "cautions": ["Some of these results are doubtful; see the notes after them."], "at_300_k_w_per_m_k": 0.127, "its_standard_error_over_the_cells": 0.002, "by_cell_at_300_k_w_per_m_k": {"1": 0.125, "2": 0.138, "3": 0.128, "4": 0.121, "5": 0.127, "6": 0.122}, "thermal_diffusivity_at_300_k_mm2_per_s": 0.101, "by_temperature_w_per_m_k": {"100 K": 0.118, "150 K": 0.123, "200 K": 0.125, "250 K": 0.126, "300 K": 0.127, "400 K": 0.128, "500 K": 0.128, "600 K": 0.128}, "notes_on_the_results": {"cautions": ["In cell 2, some interpolated modes away from Γ are imaginary, and are left out."]}}, "minimum_thermal_conductivity": {"method": "Cahill and Pohl's formula, for comparison, with the speeds of sound from Voigt's averages of VASP's r²SCAN+rVV10 elastic constants. For those a learned potential proposed how the ions follow a strain.", "known_error": "It reads high. For about 35 chalcogenides, the value at 300 K was a median 1.3 times the measured one, and 1.1 to 2.1 for eight in ten. Such cells' Young's moduli average about 14% under the measured ones, so the speeds are probably a little low.", "longitudinal_and_transverse_speeds_km_per_s": [1.97, 1.06], "at_300_k_w_per_m_k": 0.23, "at_high_temperature_w_per_m_k": 0.23}, "thermodynamics": {"method": "Our harmonic sums over the same r²SCAN+rVV10 modes of our DFT code, at constant volume.", "known_error": "They weren't checked against measurements. They leave out anharmonicity, expansion, the glass transition and the configurational entropy.", "heat_capacity_j_per_g_k": {"100 K": 0.224, "150 K": 0.259, "200 K": 0.276, "250 K": 0.285, "300 K": 0.291, "400 K": 0.296, "500 K": 0.299, "600 K": 0.3}, "vibrational_entropy_at_300_k_j_per_k_and_mole_of_atoms": 45.3, "zero_point_energy_mev_per_atom": 23.6}, "vibrations": {"method": "Our sums over the same harmonic r²SCAN+rVV10 modes and Allen–Feldman diffusivities of our DFT code, with the cells pooled. A participation ratio is 1 where all atoms share a mode's energy equally.", "known_error": "They weren't checked against measurements. In four cells of various glasses, VASP's wavenumbers agreed within about 5 cm⁻¹ (root mean square). So small a cell describes the lowest band poorly, and overstates a localised mode's participation ratio.", "columns": ["per cent of the modes", "their mean diffusivity in mm²/s", "per cent of the conductivity at 300 K", "their mean participation ratio at Γ", "per cent of the infrared intensity at Γ, by the Born charges of cells 1, 3, 4, 5 and 6"], "by_wavenumber_per_cm": {"0 to 20": [4.5, 0.357, 16.7, 0.45, 0.5], "20 to 40": [12.3, 0.231, 29.4, 0.51, 2.6], "40 to 60": [13.0, 0.165, 22.2, 0.49, 4.3], "60 to 80": [10.6, 0.112, 12.2, 0.43, 5.8], "80 to 100": [9.2, 0.081, 7.6, 0.37, 6.9], "100 to 120": [8.6, 0.057, 4.9, 0.3, 6.6], "120 to 140": [6.3, 0.033, 2.1, 0.2, 6.1], "140 to 160": [1.8, 0.011, 0.2, 0.09, 4.5], "160 to 180": [0.6, 0.004, 0.0, 0.03, 2.0], "180 to 200": [2.4, 0.008, 0.2, 0.06, 8.4], "200 to 220": [6.0, 0.018, 1.0, 0.12, 16.2], "220 to 240": [7.7, 0.024, 1.7, 0.16, 15.3], "240 to 260": [8.7, 0.015, 1.2, 0.13, 12.2], "260 to 280": [7.4, 0.01, 0.6, 0.1, 7.4], "280 to 300": [0.8, 0.002, 0.0, 0.03, 1.3], "300 to 320": [0.1, 0.002, 0.0, 0.02, 0.0]}}, "dielectric_response": {"method": "Perturbation theory in r²SCAN+rVV10 by our DFT code, on one shifted k-point, with the ions' part from the harmonic modes at Γ. One soft mode can dominate that part in a cell, so these are medians over cells 1, 3, 4, 5 and 6.", "known_error": "These weren't checked against measurements, and defect levels in a quenched cell's gap can inflate them. In 99 chalcogenide cells the electronic constant was a median 6% above that of a method in VASP, and the static one 9%. In cell 3, the program warned that the k-points may be too few for this response.", "electronic_dielectric_constant": 7.83, "static_dielectric_constant": 11.2, "mean_born_charges_e": {"As": 1.63, "Se": -0.18, "Te": 0.86}}, "run_times": ["r²SCAN+rVV10 relaxation, perturbation theory with a field and Allen–Feldman sums in our DFT code, 5 runs (100 atoms): 1,265 to 1,710 s each on 16 vCPUs (AMD EPYC).", "r²SCAN+rVV10 relaxation, perturbation theory and Allen–Feldman sums in our DFT code (100 atoms): 1,093 s on 16 vCPUs (AMD EPYC)."]}